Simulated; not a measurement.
{"material": "amorphous SiO₂/largely crystalline HfO₂ with an oxide layer of 75% Nb and 25% Li", "family": "dipole layers between amorphous silica and largely crystalline hafnia", "design": {"dopant": "Li", "codopant": "Nb", "share": 75}, "added_cations_1e14_per_cm2": {"Li": 1.81, "Nb": 5.44}, "method": "Learned potentials made this structure. NEP89 quenched the two films, and PET-MAD relaxed them, and then, with every mass set to 25 u, melted the middle of the stack at 5000 K, held it at 3200 K for 4.5 ps, cooled it to 1400 K in 9 ps and then to 100 K, and relaxed it. r²SCAN at 500 eV (PAW, Γ point, dipole correction) then relaxed it for up to 12 steps, towards 0.12 eV/Å. Atoms tagged 0 stayed where the potentials put them, and those tagged 2 moved as one body. The undoped stacks' and crystalline oxides' values were calculated beforehand in the DFT code, with the same PAW files. A threshold shift is the vacuum step of a blank, which is the same stack with a layer of HfO₂, less this stack's.", "check_against_measurements": "This method missed its check: for six elements, differences between mean shifts were 0.32 V off, where 0.25 was allowed and predicting no change gives 0.44. That supports a large change's direction, and not its size. The other quantities are unchecked. No measured shift was compared for Li. No measured shift was compared for Nb.", "limits": "There is no silicon channel, gate metal or fixed charge, and the layer was put at the interface by hand. The potentials have no explicit long-range electrostatics. PET-MAD's energies favour large dipoles more than r²SCAN's do, so it probably exaggerates differences between layers. The slab's free faces can set its gap. The melt's height is fixed by an assumed volume for each oxide, which the added thickness mostly repeats.", "note": "This is one small glass. Its step scatters from glass to glass by 0.6 to 1.2 V, depending on the layer, so only the mean of many is a prediction. A state's shares are as the DFT code divides it among the atoms, and another division would give other shares.", "zero_of_the_shifts": "The blank only adds HfO₂ to HfO₂, which should shift nothing, yet its vacuum step lies 0.26 ± 0.05 V from that of the stack with no layer, for an unknown cause. So the zero of these shifts is unsure by about that much, and those from the blank were mostly more negative than the measured ones.", "threshold_shift_of_all_cells_V": {"mean": -0.38, "standard_error": 0.066, "cells": 128, "mean_from_the_stack_with_no_layer": -0.116}, "r2SCAN": {"vacuum_step_hafnia_less_silica_eV": -1.543, "slab_gap_eV": 3.323, "highest_filled_state_shares": {"O": 0.94, "Si": 0.02, "Hf": 0.0, "Li": 0.0, "Nb": 0.03}, "lowest_empty_state_shares": {"O": 0.32, "Si": 0.02, "Hf": 0.01, "Li": 0.0, "Nb": 0.65}, "threshold_shift_V": 0.516, "largest_force_left_eV_per_angstrom": 0.35, "dopants": {"Li": {"effective_coordination_number": 3.33, "oxygen_bond_angstrom": 1.983, "share_of_its_oxygens_on_Si": 0.43, "share_of_its_oxygens_on_Hf": 0.57}, "Nb": {"effective_coordination_number": 4.68, "oxygen_bond_angstrom": 1.925, "share_of_its_oxygens_on_Si": 0.37, "share_of_its_oxygens_on_Hf": 0.48}}, "Si_O_Si_bridges": 41, "oxygens_on_one_Si": 14, "O_O_bonds": 0}, "structure_from_the_learned_potentials": {"cell_angstrom": [10.5, 10.5, 29.0], "elements": "O Si O Si O O O O O O Si O Si O O O O Si O Si O O O Si O O Si O O O O Si Si Si O O Si O Si O O O O O O O Si Si Si O Si O Si Si O Si O O O O Si O Si Si O O O O O O Si O O Hf O O O O O O O Hf O O Hf O O Hf Hf Hf Hf O O O O O Hf O O O O O Hf O Hf Hf Hf O Hf O Hf Hf O O O Hf O Hf Hf O O O O Hf O O O O O O Hf O O Hf O O Hf O O Hf Hf O O O Li O O O Nb Nb O Nb Li O O O O O O Nb O Nb O Nb O O O O", "tags": "100011000101101101011011100110011111000111001110001001111000010000000100112112122211122211122211212112212121122112112112212212222112221121122211111111111111111111111111", "positions_angstrom": [[4.359, 2.01, 11.856], [8.499, 0.38, 6.42], [6.005, 5.307, 8.012], [9.253, 5.872, 6.955], [7.007, 2.273, 12.005], [7.144, 3.591, 9.62], [2.183, 1.842, 8.2], [8.112, 10.235, 7.863], [0.698, 2.908, 6.28], [6.026, 9.24, 9.584], [9.8, 2.844, 7.127], [9.226, 4.986, 10.022], [0.981, 1.977, 9.338], [5.594, 0.103, 7.393], [1.519, 0.4, 16.103], [9.17, 2.573, 10.927], [1.512, 9.627, 7.869], [5.667, 8.987, 11.15], [10.091, 1.973, 8.464], [9.488, 6.558, 9.771], [4.749, 3.95, 10.172], [7.318, 10.379, 5.408], [7.034, 1.053, 9.681], [4.353, 3.676, 11.737], [6.47, 10.037, 12.116], [7.854, 5.862, 6.122], [1.434, 7.113, 6.106], [8.244, 7.932, 13.188], [2.788, 8.517, 9.799], [1.994, 0.681, 5.84], [9.397, 4.352, 7.493], [7.592, 7.03, 12.014], [0.544, 0.224, 12.065], [0.498, 0.902, 14.962], [0.28, 4.608, 12.099], [4.164, 9.347, 11.68], [5.011, 2.874, 6.205], [5.503, 6.865, 5.904], [4.252, 7.87, 5.912], [0.488, 6.812, 10.267], [0.162, 5.479, 17.993], [0.895, 0.96, 10.615], [9.069, 6.907, 8.218], [4.816, 9.271, 5.196], [8.426, 7.354, 10.684], [2.864, 5.589, 9.612], [6.652, 4.813, 13.723], [2.5, 8.381, 8.261], [2.096, 2.129, 6.596], [8.59, 2.023, 6.397], [2.731, 8.609, 11.4], [5.71, 4.23, 5.624], [5.738, 3.947, 8.888], [10.088, 3.912, 10.839], [2.906, 4.257, 12.1], [7.628, 2.332, 10.474], [0.955, 3.488, 9.975], [1.685, 7.072, 7.725], [0.053, 6.23, 5.987], [9.991, 10.393, 6.114], [1.025, 9.971, 6.339], [7.49, 3.639, 14.499], [6.66, 10.376, 8.575], [6.28, 5.552, 6.411], [3.852, 8.416, 7.379], [5.303, 1.534, 5.323], [3.381, 3.003, 6.171], [5.571, 2.79, 7.749], [1.128, 8.597, 5.511], [1.054, 1.044, 13.412], [5.718, 0.02, 5.77], [2.946, 6.941, 5.42], [6.767, 3.172, 18.89], [8.149, 9.318, 18.381], [6.433, 9.289, 21.984], [6.476, 0.123, 18.223], [4.513, 2.619, 19.854], [6.43, 4.043, 21.985], [6.179, 5.611, 17.834], [8.183, 3.716, 23.796], [8.183, 8.968, 23.797], [4.681, 5.157, 22.278], [8.679, 5.421, 16.107], [1.195, 0.17, 20.092], [10.097, 1.305, 19.595], [9.931, 9.291, 21.98], [1.189, 1.274, 23.743], [8.181, 10.406, 22.27], [7.171, 6.807, 16.396], [2.902, 1.404, 19.697], [9.794, 6.721, 19.631], [9.935, 1.316, 21.789], [4.683, 1.274, 23.743], [2.929, 4.044, 21.986], [6.271, 5.958, 14.835], [3.01, 0.065, 18.169], [4.683, 10.404, 22.271], [4.654, 0.094, 20.101], [1.18, 3.714, 23.804], [7.805, 8.638, 15.65], [8.201, 8.178, 19.988], [6.432, 6.567, 21.794], [2.931, 7.82, 23.375], [8.18, 5.545, 20.108], [2.931, 2.568, 23.37], [2.857, 6.788, 19.523], [9.932, 2.57, 23.371], [4.95, 2.4, 16.994], [4.973, 4.023, 18.441], [1.177, 8.968, 23.798], [1.182, 5.155, 22.278], [1.389, 9.33, 17.693], [8.963, 7.415, 17.744], [2.934, 1.321, 21.783], [2.944, 5.107, 18.374], [4.683, 9.315, 18.367], [4.678, 3.714, 23.799], [6.428, 6.683, 19.658], [8.748, 3.253, 15.996], [9.935, 4.04, 21.984], [8.175, 1.278, 23.741], [1.184, 2.718, 20.197], [1.188, 6.527, 23.747], [1.18, 10.407, 22.27], [1.126, 5.4, 20.181], [2.936, 6.57, 21.791], [2.93, 9.295, 21.988], [9.931, 6.566, 21.794], [8.184, 6.526, 23.749], [3.095, 8.064, 17.88], [6.321, 1.503, 19.722], [6.43, 1.317, 21.785], [4.683, 8.964, 23.797], [6.433, 7.818, 23.375], [9.991, 10.226, 18.182], [2.464, 2.655, 18.045], [9.932, 7.823, 23.373], [4.662, 7.845, 19.836], [7.106, 0.488, 14.337], [6.43, 2.569, 23.368], [8.184, 5.156, 22.276], [4.682, 6.524, 23.753], [9.831, 10.252, 15.02], [4.88, 5.322, 20.112], [1.181, 4.128, 13.652], [6.073, 7.507, 11.643], [7.691, 1.75, 16.58], [8.238, 0.497, 20.026], [5.915, 1.084, 16.082], [10.457, 6.333, 16.328], [4.94, 1.589, 14.46], [5.763, 1.184, 12.811], [3.013, 1.399, 16.686], [2.688, 7.13, 12.033], [10.321, 2.377, 15.235], [6.422, 8.087, 17.966], [1.49, 9.412, 11.996], [4.962, 10.038, 16.353], [10.106, 2.87, 18.187], [8.393, 9.633, 14.011], [5.366, 4.218, 12.904], [1.936, 5.667, 11.04], [9.499, 10.313, 12.428], [1.247, 3.916, 18.735], [0.773, 8.012, 16.295], [0.803, 5.271, 15.2], [1.022, 7.894, 19.3], [7.567, 5.509, 12.551]]}, "structure_after_r2SCAN": {"cell_angstrom": [10.5, 10.5, 29.0], "elements": "O Si O Si O O O O O O Si O Si O O O O Si O Si O O O Si O O Si O O O O Si Si Si O O Si O Si O O O O O O O Si Si Si O Si O Si Si O Si O O O O Si O Si Si O O O O O O Si O O Hf O O O O O O O Hf O O Hf O O Hf Hf Hf Hf O O O O O Hf O O O O O Hf O Hf Hf Hf O Hf O Hf Hf O O O Hf O Hf Hf O O O O Hf O O O O O O Hf O O Hf O O Hf O O Hf Hf O O O Li O O O Nb Nb O Nb Li O O O O O O Nb O Nb O Nb O O O O", "tags": "100011000101101101011011100110011111000111001110001001111000010000000100112112122211122211122211212112212121122112112112212212222112221121122211111111111111111111111111", "positions_angstrom": [[4.2, 1.991, 11.555], [8.499, 0.38, 6.42], [6.005, 5.307, 8.012], [9.253, 5.872, 6.955], [6.79, 2.213, 11.903], [7.137, 3.597, 9.618], [2.183, 1.842, 8.2], [8.112, 10.235, 7.863], [0.698, 2.908, 6.28], [6.132, 9.115, 9.488], [9.8, 2.844, 7.127], [9.3, 4.97, 9.952], [0.985, 1.948, 9.297], [5.594, 0.103, 7.393], [1.544, 0.651, 15.55], [9.104, 2.584, 10.978], [1.512, 9.627, 7.869], [5.887, 8.838, 11.054], [10.091, 1.973, 8.464], [9.497, 6.561, 9.778], [4.694, 4.044, 10.105], [7.318, 10.379, 5.408], [6.968, 1.038, 9.685], [4.252, 3.652, 11.628], [6.789, 9.836, 11.964], [7.854, 5.862, 6.122], [1.434, 7.113, 6.106], [8.126, 7.774, 13.325], [2.859, 8.598, 9.796], [1.994, 0.681, 5.84], [9.397, 4.352, 7.493], [7.575, 6.861, 12.063], [0.639, 0.234, 11.882], [0.376, 1.224, 14.601], [0.249, 4.695, 12.054], [4.426, 9.491, 11.6], [5.011, 2.874, 6.205], [5.503, 6.865, 5.904], [4.252, 7.87, 5.912], [0.462, 6.921, 10.332], [0.355, 5.725, 17.347], [0.925, 0.782, 10.392], [9.069, 6.907, 8.218], [4.816, 9.271, 5.196], [8.417, 7.267, 10.759], [2.754, 5.662, 9.685], [6.53, 4.712, 13.644], [2.5, 8.381, 8.261], [2.096, 2.129, 6.596], [8.59, 2.023, 6.397], [2.922, 8.736, 11.393], [5.71, 4.23, 5.624], [5.738, 3.947, 8.888], [10.088, 3.893, 10.836], [2.834, 4.272, 12.056], [7.57, 2.333, 10.485], [0.952, 3.376, 10.056], [1.685, 7.072, 7.725], [0.053, 6.23, 5.987], [9.991, 10.393, 6.114], [1.025, 9.971, 6.339], [7.2, 3.595, 14.634], [6.66, 10.376, 8.575], [6.28, 5.552, 6.411], [3.852, 8.416, 7.379], [5.303, 1.534, 5.323], [3.381, 3.003, 6.171], [5.571, 2.79, 7.749], [1.128, 8.597, 5.511], [0.877, 1.374, 13.032], [5.718, 0.02, 5.77], [2.946, 6.941, 5.42], [7.181, 3.38, 17.908], [8.376, 9.619, 17.436], [6.716, 9.62, 21.274], [6.604, 0.332, 17.609], [4.849, 2.957, 19.096], [6.714, 4.373, 21.276], [6.563, 5.851, 17.215], [8.466, 4.047, 23.086], [8.466, 9.298, 23.087], [4.964, 5.487, 21.569], [8.895, 5.618, 15.393], [1.508, 0.479, 19.43], [10.353, 1.538, 18.938], [10.215, 9.621, 21.271], [1.472, 1.604, 23.034], [8.464, 10.736, 21.561], [7.39, 7.045, 15.723], [3.186, 1.699, 18.966], [9.998, 7.087, 18.91], [10.218, 1.646, 21.08], [4.966, 1.604, 23.033], [3.212, 4.374, 21.276], [6.153, 6.026, 14.529], [3.232, 0.293, 17.488], [4.966, 10.734, 21.562], [4.906, 0.438, 19.422], [1.463, 4.044, 23.094], [7.863, 9.119, 15.384], [8.458, 8.499, 19.164], [6.715, 6.897, 21.084], [3.214, 8.15, 22.666], [8.456, 5.845, 19.424], [3.214, 2.898, 22.661], [3.132, 7.012, 18.838], [10.215, 2.9, 22.662], [5.158, 2.538, 16.409], [5.267, 4.335, 17.684], [1.461, 9.298, 23.088], [1.465, 5.485, 21.569], [1.614, 9.522, 17.006], [9.17, 7.633, 16.992], [3.218, 1.651, 21.074], [3.237, 5.313, 17.651], [4.883, 9.53, 17.746], [4.961, 4.045, 23.09], [6.713, 7.003, 18.976], [8.707, 3.373, 16.044], [10.218, 4.37, 21.275], [8.458, 1.608, 23.031], [1.485, 3.028, 19.507], [1.471, 6.857, 23.038], [1.464, 10.737, 21.561], [1.483, 5.676, 19.473], [3.22, 6.9, 21.082], [3.214, 9.625, 21.279], [10.215, 6.896, 21.084], [8.467, 6.856, 23.04], [3.33, 8.261, 17.209], [6.608, 1.81, 18.998], [6.713, 1.647, 21.075], [4.966, 9.294, 23.087], [6.716, 8.148, 22.666], [10.259, 10.419, 17.58], [2.604, 2.873, 17.296], [10.215, 8.153, 22.663], [4.892, 8.12, 19.226], [7.118, 0.685, 13.863], [6.713, 2.899, 22.659], [8.467, 5.486, 21.566], [4.965, 6.854, 23.044], [9.724, 10.575, 14.606], [5.149, 5.604, 19.376], [1.207, 3.962, 13.462], [6.057, 7.34, 11.604], [8.047, 1.522, 16.15], [8.476, 0.862, 19.338], [6.169, 1.179, 15.606], [10.668, 6.491, 15.622], [4.796, 1.465, 14.032], [5.514, 0.956, 12.457], [3.212, 1.561, 15.906], [2.86, 7.274, 12.047], [10.26, 2.698, 14.955], [6.598, 8.297, 17.322], [1.808, 9.634, 12.095], [5.178, 10.133, 15.747], [10.2, 3.154, 17.665], [8.371, 9.764, 13.566], [5.26, 4.152, 12.804], [1.919, 5.82, 11.154], [9.646, 10.094, 12.111], [1.51, 4.206, 18.051], [0.937, 8.216, 15.626], [1.221, 5.448, 14.692], [1.278, 8.149, 18.637], [7.567, 5.308, 12.494]]}, "run_times": ["melt and quench of 2 cells with the learned potential PET-MAD, 64 runs (168 atoms): 2,368 to 6,025 s each on 4 vCPUs (AMD EPYC, Intel Xeon).", "r²SCAN relaxation, 128 runs (168 atoms): 86 to 1,017 s each on 16 vCPUs (AMD EPYC, Intel Xeon).", "HSE06 single point, 4 runs (168 atoms): 381 to 480 s each on 16 vCPUs (AMD EPYC)."]}